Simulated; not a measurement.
{"formula": "CsAgTcCl6", "space_group": "P-31c", "property": "Bader charges", "method": {"name": "r²SCAN+rVV10, with Bader's analysis of the density", "program": "our DFT code", "known_error": "In our tests on over 100 crystals, our DFT code's and VASP's mean charges of an element differed by 0.01 e in the median, and by about 0.3 e at most, in perchlorates, where our DFT code's match a calculation with all the electrons."}, "notes": ["A Bader charge is not an oxidation state: in a salt it's usually smaller, and in an alloy it also counts how the atoms share the space.", "Our own script averages the atoms' charges, and gives any maximum of the density on a bond between two like atoms of a non-metal or metalloid to those atoms.", "The remaining notes are on the crystal's structure and ground state.", "Without a U, the gap in r²SCAN+rVV10 of a compound with moments on an open d shell can be several times too narrow.", "r²SCAN+rVV10 can choose the wrong magnetic order, or give one to a crystal that really has none."], "structure": {"cell": {"a": 6.713, "c": 14.93}, "sites": [["Cs", "2b", 0, 0, 0], ["Ag", "2c", "1/3", "2/3", 0.25], ["Tc", "2d", "2/3", "1/3", 0.25], ["Cl", "12i", 0.0408, 0.3863, 0.658]], "relaxed_in": "r²SCAN+rVV10", "starting_structure": "a calculated one from the Alexandria database"}, "values": {"mean_charges_e": {"Cs": 0.9, "Ag": 0.64, "Tc": 1.74, "Cl": -0.55}, "mean_basin_volumes_Å3": {"Cs": 38.8, "Ag": 19.8, "Tc": 12.4, "Cl": 31.0}}, "ground_state": {"method": "r²SCAN+rVV10", "program": "our DFT code", "energy_above_hull_meV_per_atom": 78, "magnetic_order": "antiferromagnetic"}, "notes_on_the_results": {"notes": ["The basins leave out 12% of the cell, where the density is under 0.001 electrons per bohr³."]}, "run_times": {"this_property": ["Our DFT code, r²SCAN+rVV10 single point with Bader charges (36 atoms, 54 k-points, spin-polarised): 2.1 min on 16 vCPUs (Intel Xeon)."]}}